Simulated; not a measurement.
{"formula": "Fe2AsP3", "space_group": "Pm", "property": "Bader charges", "method": {"name": "r²SCAN, with Bader's analysis of the density", "program": "our DFT code", "known_error": "In our tests on over 100 crystals, our DFT code's and VASP's mean charges of an element differed by 0.01 e in the median, and by about 0.3 e at most, in perchlorates, where our DFT code's match a calculation with all the electrons."}, "notes": ["A Bader charge is not an oxidation state: in a salt it's usually smaller, and in an alloy it also counts how the atoms share the space.", "Our own script averages the atoms' charges, and gives any maximum of the density on a bond between two like atoms of a non-metal or metalloid to those atoms.", "The remaining notes are on the crystal's structure and ground state.", "r²SCAN puts the magnetic metals Cr, Fe and Co too low in energy beside many of their compounds, so one that has been made can seem unstable, most of all where that element is among its competing phases."], "structure": {"cell": {"a": 5.01, "b": 2.759, "c": 5.72, "beta": 90.67}, "sites": [["Fe", "1a", 0, 0, 0], ["Fe", "1b", 0.4839, 0.5, 0.5139], ["As", "1a", 0.8254, 0, 0.3768], ["P", "1a", 0.1757, 0, 0.6466], ["P", "1b", 0.3236, 0.5, 0.1382], ["P", "1b", 0.6671, 0.5, 0.8777]], "relaxed_in": "r²SCAN", "starting_structure": "a calculated one from the Open Quantum Materials Database"}, "values": {"mean_charges_e": {"Fe": 0.35, "As": -0.06, "P": -0.21}, "mean_basin_volumes_Å3": {"Fe": 9.8, "As": 15.6, "P": 14.6}}, "ground_state": {"method": "r²SCAN", "program": "our DFT code", "energy_above_hull_meV_per_atom": 29, "magnetic_order": "none"}, "notes_on_the_results": {"notes": ["The remaining notes are on the crystal's structure and ground state.", "At its size, the gap in r²SCAN is typically 20 to 40% too narrow, by our tests, and can be under half the real one."]}, "run_times": {"this_property": ["Our DFT code, r²SCAN single point with Bader charges (6 atoms, 480 k-points): 28 s on 4 vCPUs (AMD EPYC)."]}}